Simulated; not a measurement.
{"formula": "Sc6SnSb5", "space_group": "C2/m", "property": "electric field gradients and quadrupole couplings", "method": {"name": "r²SCAN+rVV10", "program": "dft", "known_error": "In our tests on 74 crystals, 83 quadrupole couplings of various elements lay typically 10% from the measured ones, and within 25% four times in five, though small ones can be far off."}, "notes": ["The gradients are for atoms at rest. Vzz is the tensor's principal value of largest size. A coupling is the size of eQVzz/h, for the isotope's tabulated quadrupole moment Q (Stone, IAEA, INDC(NDS)-0833, 2021). A site's number counts its element's sites in the structure's order.", "Spin–orbit coupling is left out, which can move the gradients at and beside Sn and Sb. In our tests it moved some heavy elements' by next to nothing, and Bi's in Bi₂Se₃ by over half."], "caution": "Some of these results are doubtful; see the notes after them.", "values": {"sites": {"Sc1": {"Vzz_1e21_V_per_m2": -0.37, "asymmetry": 0.11, "isotope": "45Sc", "quadrupole_coupling_size_MHz": 1.99, "highest_NQR_line_MHz": 0.426}, "Sc2": {"Vzz_1e21_V_per_m2": -0.33, "asymmetry": 0.15, "isotope": "45Sc", "quadrupole_coupling_size_MHz": 1.74, "highest_NQR_line_MHz": 0.372}, "Sn": {"Vzz_1e21_V_per_m2": 0.99, "asymmetry": 0.08}, "Sb1": {"Vzz_1e21_V_per_m2": 1.57, "asymmetry": 0.17, "Vzz_axis": "at 45° to its shortest bond (to Sc)", "isotope": "121Sb", "quadrupole_coupling_size_MHz": 20.6, "highest_NQR_line_MHz": 6.15}, "Sb2": {"Vzz_1e21_V_per_m2": -1.02, "asymmetry": 0.15, "Vzz_axis": "at 55° to its shortest bond (to Sc)", "isotope": "121Sb", "quadrupole_coupling_size_MHz": 13.3, "highest_NQR_line_MHz": 3.98}, "Sb3": {"Vzz_1e21_V_per_m2": -0.7, "asymmetry": 1.0, "isotope": "121Sb", "quadrupole_coupling_size_MHz": 9.21, "highest_NQR_line_MHz": 2.44}}}, "structure": {"cell": {"a": 7.172, "b": 12.438, "c": 7.183, "beta": 109.45}, "sites": [["Sc", "4i", 0.25, 0, 0.75], ["Sc", "8j", 0.25, 0.3333, 0.7502], ["Sn", "2a", 0, 0, 0], ["Sb", "2d", 0, 0.5, 0.5], ["Sb", "4g", 0, 0.3334, 0], ["Sb", "4h", 0, 0.1668, 0.5]], "relaxed_in": "r²SCAN+rVV10", "starting_structure": "a calculated one from the Alexandria database"}, "ground_state": {"method": "r²SCAN+rVV10", "program": "dft", "energy_above_hull_meV_per_atom": 47, "magnetic_order": "none"}, "notes_on_the_results": {"notes": ["At Sb2, a coarser mesh of k-points changes the gradient by 7%.", "At Sb3, a coarser mesh of k-points changes the gradient by 10%.", "By Löwdin's projections, Sb1's p orbital along the axis of Vzz holds 1.34 electrons, and the two across it 1.36 each on average; Sb2's p orbital along the axis of Vzz holds 1.36 electrons, and the two across it 1.35 each on average; Sb3's p orbital along the axis of Vzz holds 1.36 electrons, and the two across it 1.35 each on average. These counts move charge from anions to cations, so they compare only between sites with like neighbours, and to about 0.03 electron. In our tests an imbalance of under 0.2 electron followed the gradient poorly.", "At Sc1, Sc2 and Sn, a coarser mesh of k-points may change the gradient by up to a quarter, or by 0.04 × 10²¹ V/m² where it is small.", "Where the asymmetry is near 1, Vzz's sign and axis say little."]}, "run_times": {"this_property": ["r²SCAN+rVV10 single point with electric field gradients, 2 runs (12 atoms): 16 s (288 k-points) and 22 s (600 k-points) on 16 vCPUs (AMD EPYC).", "r²SCAN+rVV10 single point (12 atoms, 288 k-points): 23 s on 16 vCPUs (AMD EPYC).", "Together these used 16 vCPU-minutes."]}}